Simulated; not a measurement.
{"formula": "RbTl3Pu2Se6", "space_group": "C2/m", "property": "relaxed structure and formation energy", "method": {"name": "r²SCAN+rVV10", "program": "dft", "known_error": "On compounds of Pa to Cm in our tests, with or without rVV10, it missed over 50 measured formation enthalpies by 0.07 to 0.08 eV per atom and 147 volumes by 2.2% on average."}, "notes": ["A learned potential took the relaxation's first steps, and DFT finished it. No distortion of lower symmetry was looked for, except any that an order of spins or orbitals brings, so the crystal may be unstable against one.", "The values with spin–orbit coupling rest on a further run, with no atom moved and the spins started along c. All the others leave it out. With Pa to Cm we haven't tested the coupling's effect on the formation energy against measurement, and it can differ much between functionals and between programs.", "The hull is built from a list of measured and predicted phases of these elements, in the same method. Most of those were relaxed by a learned potential and then loosely by DFT, which in a few left the potential's cell as it was.", "In our tests the cohesive energies of Th to Cm missed by up to 1 eV per atom.", "Without spin–orbit coupling, which lowers free atoms of Tl, Pb, Bi and Po, the cohesive energy is too high.", "The density takes Pu's mass number as 244.", "A label such as Tl1 counts that element's sites, in the structure's order.", "The formation energy is relative to bcc Rb, hcp Tl, distorted δ-Pu (not its usual form, antiferromagnetic in r²SCAN+rVV10, unlike the real metal) and trigonal Se.", "Our list of phases has no other structure of this formula, so none was compared.", "A partly filled 5f shell has several states in r²SCAN, and a calculation can end in one that is up to 0.1 eV per atom above the lowest, with another gap and another ranking of the magnetic orders.", "The moments on plutonium are the spins alone, without the orbital moment, which opposes the spin and is usually as large or larger. The real moments on plutonium, and their order, may be quite different, or they may vanish. With five 5f electrons plutonium's real moment is about 1 μB at most, and with six it is zero, so a larger spin here doesn't mean a larger real moment.", "Plutonium has no stable isotope, so this crystal is radioactive.", "r²SCAN+rVV10 can give a metal moments that are too large, or that the real one lacks, and can choose the wrong order."], "caution": "Some of these results are doubtful; see the notes after them.", "structure": {"cell": {"a": 19.31, "b": 4.261, "c": 9.022, "beta": 100.02}, "sites": [["Rb", "2a", 0, 0, 0], ["Tl", "2c", 0, 0, 0.5], ["Tl", "4i", 0.339, 0, 0.158], ["Pu", "4i", 0.3257, 0, 0.6554], ["Se", "4i", 0.1738, 0, 0.5672], ["Se", "4i", 0.1791, 0, 0.1345], ["Se", "4i", 0.4728, 0, 0.7048]], "relaxed_in": "r²SCAN+rVV10", "before_relaxation": {"source": "a calculated one from the Alexandria database", "space_group": "C2/m", "cell": {"a": 20.011, "b": 4.277, "c": 9.199, "beta": 102.45}, "sites": [["Rb", "2a", 0, 0, 0], ["Tl", "2c", 0, 0, 0.5], ["Tl", "4i", 0.3359, 0, 0.1664], ["Pu", "4i", 0.3246, 0, 0.6585], ["Se", "4i", 0.1784, 0, 0.5579], ["Se", "4i", 0.1798, 0, 0.1356], ["Se", "4i", 0.4636, 0, 0.7125]]}}, "values": {"formation_energy_eV_per_atom": -1.153, "energy_above_hull_meV_per_atom": 53, "cohesive_energy_eV_per_atom": 3.78, "band_gap_eV": 0.0, "states_at_fermi_level_per_eV_per_atom": 0.28, "unenhanced_sommerfeld_coefficient_mJ_per_K2_per_mol_of_atoms": 0.65, "density_g_per_cm3": 7.54, "volume_Å3_per_atom": 30.46, "magnetic_order": "antiferromagnetic", "kind_of_order_is_decided_in_this_method": true, "net_moment_μB_per_formula_unit": 0.0, "formation_energy_with_spin_orbit_eV_per_atom": -1.118, "band_gap_with_spin_orbit_eV": 0.0, "states_at_fermi_level_with_spin_orbit_per_eV_per_atom": 0.62, "dimensions_of_bonding": 3, "is_polar": false, "nearest_neighbours_Å": {"Pu–Se": 2.8, "Tl–Se": 2.93, "Rb–Se": 3.38}, "neighbours": {"Rb": "6 Se (4 at 3.38 and 2 at 3.46 Å)", "Tl1": "6 Se (4 at 2.93 and 2 at 3.30 Å)", "Tl2": "6 Se at 3.06 to 3.63 Å [TlSe₆ octahedron, uneven bonds, angles 79 to 103°]", "Pu": "6 Se at 2.80 to 2.93 Å [PuSe₆ octahedron, angles 85 to 96°]", "Se1": "3 Pu (1 at 2.90 and 2 at 2.93 Å) and 3 Tl (1 at 3.30 and 2 at 3.31 Å)", "Se2": "2 Pu at 2.86 Å, 3 Tl (1 at 3.06 and 2 at 3.36 Å) and 1 Rb at 3.46 Å", "Se3": "1 Pu at 2.80 Å, 3 Tl (2 at 2.93 and 1 at 3.63 Å) and 2 Rb at 3.38 Å"}, "lowest_mixture_of_other_formulas": [{"formula": "Tl4PuSe4", "space_group": "C2/m", "share_of_atoms": 0.562, "formation_energy_eV_per_atom": -0.864, "structure_is_from": "Alexandria"}, {"formula": "RbPuSe2", "space_group": "R-3m", "share_of_atoms": 0.25, "formation_energy_eV_per_atom": -1.82, "structure_is_by_analogy": true}, {"formula": "RbPu2Se6", "space_group": "Immm", "share_of_atoms": 0.188, "formation_energy_eV_per_atom": -1.411, "structure_is_by_analogy": true}], "energy_above_that_mixture_meV_per_atom": 53}, "notes_on_the_results": {"notes": ["The states at the Fermi level are averaged over about 0.1 eV. Its bands overlap so little that this average may be what gives it most of them, so they and the Sommerfeld coefficient are only rough.", "Through its 6 Se, Tl1 shares edges with 6 Tl and 4 Pu, and corners with 2 Pu. Through its 6 Se, Tl2 shares edges with 6 Tl and 4 Pu, and corners with 5 Pu. Through its 6 Se, Pu shares edges with 6 Tl and 4 Pu, and corners with 6 Tl. That count leaves out Rb.", "It has no gap, as the valence and conduction bands overlap, by at least 0.07 eV. r²SCAN puts the filled 5f levels of plutonium too high and the empty ones too low, which can close a gap.", "With spin–orbit coupling it has no gap, as the valence and conduction bands overlap by at least 0.08 eV. Without it there is none, as they overlap by at least 0.07 eV. The two overlaps come from different k-points, so a change in them needn't all be the coupling's. Spin–orbit coupling's change in the states at the Fermi level is so large that it may come from a sharp peak in the density of states, and is then unreliable."]}, "run_times": {"relaxation_and_ground_state": ["The learned potential PET-OMat, first guess at the structure, which DFT may not use (12 atoms): 8 s on 4 vCPUs (AMD EPYC).", "r²SCAN+rVV10 single point (12 atoms, 24 k-points, spin-polarised): 2.7 min on 4 vCPUs (Intel Xeon).", "r²SCAN+rVV10 single point, 24 runs (spin-polarised): from 36 s (12 atoms, 160 k-points, light settings) to 33 min (24 atoms, 80 k-points, light settings) on 16 vCPUs, summing to 1.9 h.", "r²SCAN+rVV10 single point, 2 runs (24 atoms, spin-polarised): 12 min (75 k-points, light settings) and 18 min (144 k-points) on 32 vCPUs (Intel Xeon).", "r²SCAN+rVV10 relaxation, 3 runs (spin-polarised): from 7.6 min (24 atoms, 54 k-points, 2 steps) to 10 min (24 atoms, 40 k-points, 14 steps) on 16 vCPUs, summing to 27 min.", "r²SCAN+rVV10 single point with band energies, 2 runs (24 atoms, 144 k-points, spin-polarised): 20 min (bands at 29 k-points) and 25 min (bands at 96 k-points) on 32 vCPUs (Intel Xeon).", "r²SCAN+rVV10 single point with density of states (24 atoms, 40 k-points, 320-point k-mesh for the density of states, spin-polarised): 22 min on 16 vCPUs (Intel Xeon).", "r²SCAN+rVV10+SOC single point with density of states (24 atoms, 40 k-points, 320-point k-mesh for the density of states): 86 min on 16 vCPUs (Intel Xeon).", "r²SCAN+rVV10+SOC single point with band energies (24 atoms, 40 k-points, bands at 11 k-points): 23 min on 16 vCPUs (AMD EPYC).", "Together these used 114 vCPU-hours."]}}